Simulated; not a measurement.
{"formula": "In12Bi3Sb", "space_group": "P4/mmm", "property": "plasma frequency and Fermi velocity", "method": {"name": "r²SCAN+rVV10", "program": "The DFT code and BoltzTraP2 26.3.1", "known_error": "In our tests on 28 metals, its plasma frequencies missed the measured ones by 13% in the median and were mostly too high, most of all in the magnets Fe and FeSn, at 1.7 and 2.6 times the measured."}, "notes": ["BoltzTraP2 interpolated the bands from 15990 irreducible k-points. The sums over the Fermi surface are at 300 K, without spin–orbit coupling. The plasma frequency is Drude's, unscreened. All electrons are taken to have one mean free path λ, which isn't calculated. Correlations that make electrons heavier are left out."], "caution": "The crystal's structure or ground state is in some doubt; see the notes after the results.", "structure": {"cell": {"a": 4.644, "c": 20.351}, "sites": [["In", "1a", 0, 0, 0], ["In", "1b", 0, 0, 0.5], ["In", "2g", 0, 0, 0.252], ["In", "4i", 0, 0.5, 0.126], ["In", "4i", 0, 0.5, 0.3788], ["Bi", "1c", 0.5, 0.5, 0], ["Bi", "2h", 0.5, 0.5, 0.252], ["Sb", "1d", 0.5, 0.5, 0.5]], "relaxed_in": "r²SCAN+rVV10", "starting_structure": "a calculated one from the Alexandria database"}, "values": {"plasma_frequency_eV": 7.16, "rms_fermi_velocity_1e5_m_per_s": 10.6, "resistivity_times_mean_free_path_1e-16_ohm_m2": 11.0, "lowest_plasma_frequency_eV": 6.37, "highest_plasma_frequency_eV": 7.53, "resistivity_times_mean_free_path_along_best_axis_1e-16_ohm_m2": 10.1, "resistivity_times_mean_free_path_along_worst_axis_1e-16_ohm_m2": 13.4}, "ground_state": {"method": "r²SCAN+rVV10", "program": "dft", "energy_above_hull_meV_per_atom": 82, "magnetic_order": "none"}, "notes_on_the_results": {"notes": ["The plasma frequency is 7.53 eV in the ab plane and 6.37 along c, with a root mean square of 7.16. On their own k-mesh, these sums have 0.48 states per eV and atom at the Fermi level.", "The resistivity times λ is 10.1 × 10⁻¹⁶ Ω m² in the ab plane and 13.4 along c, with a harmonic mean of 11.0.", "The remaining notes are on the crystal's structure and ground state.", "Started from a learned potential's guess instead, DFT relaxes the crystal into another form, with space group P4/mmm and 27.30 Å³ per atom, which is 6 meV per atom lower, and which the energy above the hull doesn't count."]}, "run_times": {"this_property": ["r²SCAN+rVV10 single point with band energies, 30 runs (16 atoms, 98 k-points): from 9 s (bands at 63 k-points) to 6.9 min (bands at 1,454 k-points) on 16 vCPUs, summing to 43 min.", "BoltzTraP2, band interpolation and Boltzmann transport, 6 runs (16 atoms, 11 bands): from 7 s (30 irreducible k-points) to 47 s (2,175 irreducible k-points) on 4 vCPUs (AMD EPYC), summing to 1.8 min.", "BoltzTraP2, band interpolation and Boltzmann transport, 2 runs (16 atoms, 11 bands): 2.9 min (5,887 irreducible k-points) and 29 min (15,990 irreducible k-points) on 32 vCPUs (AMD EPYC).", "Together these used 29 vCPU-hours."]}}